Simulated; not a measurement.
{"property": "capture of carriers at a defect's level", "host": "hexagonal La₂O₃", "formula": "La2O3", "space_group": "P-3m1", "defect": "Co on a site of La", "symbol": "Co_La", "level": "(+1/0)", "series": ["Capture at the levels of Co_La in hexagonal La₂O₃", "Capture at the (+1/0) level of Co_La in hexagonal La₂O₃, alone and with a neighbouring defect", "Capture at the (+1/0) level of defects on a site of La in hexagonal La₂O₃", "Capture at the (+1/0) level of Co on a cation's site, in several hosts"], "method": "Every value is calculated by DFT, and not measured, in our plane-wave PAW DFT code. Each is under its method's name: the screened hybrid HSE06; DD-r²SCAN, which is r²SCAN with a share of 1/ε∞ = 0.225 of unscreened exact exchange; the middle-range hybrid HISS; or plain r²SCAN, whose gap is too narrow. The cell has 120 sites, on r²SCAN's lattice, with one mean-value k-point and smooth cutoffs centred on 510 eV (HSE06 and HISS) and 540 eV (DD-r²SCAN and r²SCAN). Each charge's start came from a search of many sites, shapes and spins in r²SCAN and HSE06. HSE06 relaxed those starts. To find two states that a downhill path joins, one charge's structure is then given the other charge and relaxed. Each method relaxed both states at those spins, and followed each along the line through the minima, with closed shells kept unpolarised. Lower electronic states were searched for at both minima's structures, and not at the other points. The points take a looser SCF tolerance than the default, which moved a test's energy by under 0.2 meV. Where the carrier leaves its orbital on the defect, the difference of the two curves is extended as a straight line. Levels have Kumagai and Oba's correction (Phys. Rev. B 89, 195205), and count from that method's own band edges. The ions beyond the cell are added, as a second vibration that a point charge displaces, to the relaxation energies, Huang–Rhys factors, light, barriers and cross-sections. Cross-sections follow Alkauskas, Yan and Van de Walle (Phys. Rev. B 90, 075202), on each method's anharmonic curves. All take HSE06's electron–phonon coupling with the bands within 26 meV of the edge, uncorrected for the cell's charge, and a point charge's Sommerfeld factor at HSE06's harmonic mean mass. That analysis is by our own code. There is no spin–orbit coupling, dispersion term, vibrational entropy or narrowing of the gap by vibrations.", "lab_check": {"result": "This kind missed most of the marks that were set before it was compared with measurements. Only its levels passed. The figures are HSE06's, mostly for Si, Ge and GaN, and no gate oxide or silicon nitride was checked.", "levels": "Passed in HSE06 and DD-r²SCAN, and missed in the other two. 55 of 57 were found, and missed by 0.13 eV on average (10% of the gap), and by up to 0.67. DD-r²SCAN's missed by 0.13, HISS's by 0.18 and r²SCAN's by 0.28. Differences within a host missed by 0.14 eV, which is 90% of their mean size, though those over 0.2 eV had the right sign in 93% of pairs. The only three in oxides (Ga₂O₃ and ZnO) were all about 0.4 eV too shallow (34 to 71% of their depth). HSE06's gaps of GaN and AlN are 8% too narrow, and the other hybrids' 5 to 16% too wide. Oxides' gaps may be further off.", "relaxation_energies": "Missed. 20 were too large by 0.17 eV on average (53% of the measured mean), as an offset and not a factor, and the other hybrids' were larger still. In GaN about 0.07 eV of that comes from how the measured ones are defined. Changes within a host were good to 28%, and those over 0.1 eV had the right sign in 96% of pairs. Ten phonon energies were 37% too low, largely as they leave out the ions beyond the cell.", "light": "Missed. All 16 energies were too low, by 0.45 eV on average (17%; DD-r²SCAN's missed by 12% and HISS's by 11%) and by up to 1.3 in ZnO, though changes over 0.2 eV within a host all had the right sign. Ten widths in GaN were within 11% on average, but their order was unreliable.", "cross_sections": "Missed badly. 30 of 44 got a value. The 16 that release under three times their relaxation energy were off by a median factor of 10, and by up to 10⁵. The other 14 were off by a median factor of about 6,000, and by up to 10¹⁰ or more, nearly all too low, as were all 7 at attractive centres.", "barriers": "Missed. The cross-sections' own had a value for only 11, which missed by 0.02 eV on average, or as much as their size. Of the 16 classical barriers on the curves, 8 were under 0.1 eV, and the rest were 0.12 to 2.3 eV. So a high barrier or a small cross-section here doesn't show that the real capture is slow."}, "known_error": "A random sample, of 69 levels of 25 defects, was repeated in HSE06 in a cell about twice as large, at one k-point. In gaps over 2 eV the levels moved by 0.3% of the gap on average, the relaxation energies by 1.5% of their mean and the barriers by 5% of theirs. In narrower gaps those were 1.3%, 7% and 27%, the last mostly in a few cases. Cross-sections typically moved under twofold, but at worst by over 10⁵ (in Ge). By the later, fuller set of those repeats, about one in nine distances between the minima, and one in seven Huang–Rhys factors, moved by 10% or more. Searching 26 crossings in all coordinates changed their barriers by about 20% of their mean, and lowered 5 by over 0.1 eV. In a small cell, VASP's HSE06 repeated 172 sums of the two relaxation energies to 0.3% of their mean in the wider gaps, and to 0.5% in the narrower. In one more it ended in another electronic state, and was 55% higher. A barrier that rests on an extended curve is rough. Searching 47 defects again, with three times the random moves, found a state that was over 0.1 eV lower at 5 of their 154 stable charges (3%), all in oxides.", "definitions": "Q is the mass-weighted distance along the straight line from the higher charge's minimum (x = 0) to the lower's (x = 1). A charge's relaxation energy is its energy at the other's structure above its own minimum. Its phonon energy is from the cell's curvature along Q about that minimum, and its Huang–Rhys factor counts the phonons in its relaxation. A barrier on the curves is the least classical energy at which the two states meet, with the carrier at its band's edge. Tunnelling or a crossing off the line can make a real activation energy far lower, and a repulsive centre's field adds to it. Marcus's is (released − λ)²/4λ, for the mean relaxation energy λ, where the two are within twofold. A capture is inverted if it releases more than the final charge's relaxation energy. Light's energies are vertical ones, between the level and that band's edge. They're given where they lie in the gap and both charges keep the carrier on the defect, and don't show that it glows. A width is at half height, for a Gaussian. It takes one vibration along the line for all those in the cell, and so is narrower than they would give wherever soft and stiff ones both take part. A cross-section is for direct capture by many phonons alone, into one final structure, and is the coefficient over √(3kT/m), with the density-of-states mass. It leaves out capture through excited or hydrogen-like states, other vibrations, Auger capture and light, so a real one can be far larger. The carrier is taken to be in its band, though many oxides trap holes by themselves. A host's atom between the sites, with an empty site beside it, has sometimes just swung aside by about 1 Å, with its bonds whole. A small v is a vacancy.", "notes_with_values_in_HSE06_unless_they_name_another_method": ["In this host HSE06 traps a hole with no defect, about 0.29 eV from its band's edge. So a defect binds one only by as much as its level is deeper than that."], "band_gap_eV": {"HSE06": 5.24, "DD-r²SCAN": 6.03, "HISS": 5.89, "r²SCAN": 4.23}, "level_above_valence_band_eV": {"HSE06": 1.01, "DD-r²SCAN": 1.38, "HISS": 1.04, "r²SCAN": 0.9}, "distance_between_the_minima_u½Å": {"HSE06": 2.61, "DD-r²SCAN": 2.51, "HISS": 2.49, "r²SCAN": 2.39}, "longest_move_of_an_atom_Å": {"HSE06": 0.14, "DD-r²SCAN": 0.14, "HISS": 0.14, "r²SCAN": 0.13}, "part_of_each_relaxation_energy_from_ions_beyond_the_cell_eV": 0.31, "states": [{"charge": 1, "net_spin_μB": 5, "structure_in_HSE06": "One Co lies 0.87 Å from a 7-fold site of La, with 4 O at 1.79 to 1.84 Å.", "relaxation_energy_eV": {"HSE06": 1.06, "DD-r²SCAN": 1.11, "HISS": 1.14, "r²SCAN": 0.87}, "phonon_energy_meV": {"HSE06": 32, "DD-r²SCAN": 34, "HISS": 35, "r²SCAN": 31}, "Huang_Rhys_factor": {"HSE06": 28.0, "DD-r²SCAN": 28.0, "HISS": 28.0, "r²SCAN": 23.0}}, {"charge": 0, "net_spin_μB": 4, "structure_in_HSE06": "One Co lies 0.79 Å from a 7-fold site of La, with 4 O at 1.83 to 1.95 Å.", "relaxation_energy_eV": {"HSE06": 1.11, "DD-r²SCAN": 1.16, "HISS": 1.2, "r²SCAN": 0.95}, "phonon_energy_meV": {"HSE06": 31, "DD-r²SCAN": 33, "HISS": 34, "r²SCAN": 30}, "Huang_Rhys_factor": {"HSE06": 31.0, "DD-r²SCAN": 31.0, "HISS": 31.0, "r²SCAN": 26.0}}], "electron_capture": {"reaction": "Co_La(+1) + e⁻ → Co_La(0)", "centre": "attractive", "energy_released_eV": {"HSE06": 4.23, "DD-r²SCAN": 4.65, "HISS": 4.86, "r²SCAN": 3.32}, "barrier_rests_on_an_extended_curve_in": "HSE06, DD-r²SCAN, HISS and r²SCAN", "barrier_on_the_curves_eV": {"HSE06": "over 2.5", "DD-r²SCAN": "over 2.5", "HISS": "over 2.5"}, "Marcus's_barrier_eV": {"HSE06": 2.27, "DD-r²SCAN": "over 2.5", "HISS": "over 2.5", "r²SCAN": 1.6}, "emitted_light_eV": {"HSE06": 3.12, "DD-r²SCAN": 3.49, "HISS": 3.66, "r²SCAN": 2.37}, "its_width_at_0_K_eV": {"HSE06": 0.49, "DD-r²SCAN": 0.51, "HISS": 0.53, "r²SCAN": 0.46}, "absorbed_light_that_frees_the_carrier_eV": {"DD-r²SCAN": 5.75, "r²SCAN": 4.19}, "doubts_on_the_cross_section": "In HSE06 the capture releases over three times its relaxation energy, where one vibration gives far too little, and other routes usually take over. The coupling is that of one of several orbitals of nearly the same energy, so the carrier's own may differ. An attractive centre often captures much faster through its hydrogen-like states.", "direct_multiphonon_cross_section_at_300_K_cm²": {"HSE06": "under 1e-24", "DD-r²SCAN": "under 1e-24", "HISS": "under 1e-24", "r²SCAN": "under 1e-24"}, "in_HSE06": {"coupling_eV_per_u½Å": 0.011, "coupling_taken_at": "Co_La(+1)", "Sommerfeld_factor_at_300_K": 6.4}}, "hole_capture": {"reaction": "Co_La(0) + h⁺ → Co_La(+1)", "centre": "neutral", "energy_released_eV": {"HSE06": 1.01, "DD-r²SCAN": 1.38, "HISS": 1.04, "r²SCAN": 0.9}, "barrier_on_the_curves_eV": {"HSE06": 0.0, "DD-r²SCAN": 0.02, "HISS": 0.0, "r²SCAN": 0.0}, "Marcus's_barrier_eV": {"HSE06": 0.0, "DD-r²SCAN": 0.01, "HISS": 0.0, "r²SCAN": 0.0}, "emitted_light_eV": {"DD-r²SCAN": 0.28}, "absorbed_light_that_frees_the_carrier_eV": {"HSE06": 2.12, "DD-r²SCAN": 2.54, "HISS": 2.24, "r²SCAN": 1.86}, "doubts_on_the_cross_section": "The coupling is that of one of several orbitals of nearly the same energy, so the carrier's own may differ.", "direct_multiphonon_cross_section_at_300_K_cm²": {"HSE06": 5.4e-15, "DD-r²SCAN": 3.5e-15, "HISS": 4.4e-15, "r²SCAN": 5.7e-15}, "its_range_among_the_hybrids_in_decades": 0.2, "in_HSE06": {"coupling_eV_per_u½Å": 0.015, "coupling_taken_at": "Co_La(+1)", "Sommerfeld_factor_at_300_K": 1.0, "coefficient_at_300_K_cm³_per_s": 4.2e-08, "cross_section_cm²": {"150 K": 8.9e-15, "450 K": 3.8e-15}, "its_activation_energy_near_300_K_eV": -0.02}}, "agreement_between_methods": {"the_level_lies": {"in the gap's lower half": "HSE06, DD-r²SCAN, HISS and r²SCAN"}, "the_lower_barrier_on_the_curves_is": {"the hole's": "HSE06, DD-r²SCAN, HISS and r²SCAN"}, "the_electron's_capture_is": {"inverted": "HSE06, DD-r²SCAN, HISS and r²SCAN"}, "the_hole's_capture_is": {"not inverted": "HSE06 and HISS", "inverted": "DD-r²SCAN and r²SCAN"}, "range_of_λ_among_the_hybrids_as_percent_of_its_mean": 7}, "atoms_in_HSE06": {"orbital_that_takes_the_carrier": "By Löwdin's projections at x = 0.5 and one k-point, which can make like atoms differ, it has 68% on Co1 (mostly d), 12% on O2 (mostly p) and 6% on O4 (mostly p), and 0% on the half of the atoms that is furthest from the defect.", "bonds_and_near_distances_that_change_most_Å_from_+1_to_0": ["O2–O3 3.06 → 3.23", "O1–O2 3.06 → 3.23", "O2–Co1 1.786 → 1.952", "La4–O5 2.669 → 2.835", "La2–O2 2.690 → 2.534", "La5–O6 2.672 → 2.825", "O2–La4 2.617 → 2.480", "O2–La5 2.625 → 2.488"], "columns": "atom | place at x = 0, in Å from the defect's middle | move to x = 1, in Å | moments at x = 0 and 1, in μB | Bader charges likewise", "nearest_atoms": ["Co1 | 0.00 0.00 0.00 | 0.05 -0.03 0.08 | 3.24 3.08 | 1.77 1.65", "O1 | 0.00 -1.77 0.24 | -0.03 -0.08 -0.04 | 0.42 0.26 | -1.20 -1.31", "O2 | -1.53 0.89 0.24 | -0.11 0.06 -0.06 | 0.42 0.14 | -1.20 -1.36", "O3 | 1.53 0.89 0.24 | 0.06 0.07 -0.04 | 0.42 0.25 | -1.20 -1.31", "O4 | 0.00 0.00 -1.84 | 0.01 -0.01 -0.03 | 0.32 0.16 | -1.25 -1.34", "La1 | 2.03 1.16 -2.39 | -0.03 0.00 0.03 | 0.01 0.01 | 2.14 2.14", "La2 | -2.03 1.16 -2.39 | 0.04 -0.02 0.06 | 0.01 0.01 | 2.14 2.13", "La3 | 0.00 -2.33 -2.40 | -0.01 0.03 0.04 | 0.01 0.01 | 2.14 2.14", "La4 | -1.89 3.40 0.89 | 0.01 -0.07 -0.04 | 0.01 0.01 | 2.16 2.15", "La5 | -3.89 -0.07 0.90 | 0.07 0.03 -0.04 | 0.01 0.01 | 2.16 2.15", "O5 | -1.96 5.63 2.34 | 0.00 0.07 0.04 | 0.00 0.00 | -1.47 -1.47", "O6 | -5.85 -1.13 2.36 | -0.05 -0.03 0.04 | 0.00 0.00 | -1.47 -1.47"]}, "curves_in_HSE06": {"columns": "x | Q in u½Å | the cell's energy in eV above its own minimum, of Co_La(+1) | of Co_La(0). Brackets mark a point that the curve leaves out, as one charge's electrons are changing their state there or before it, and a dash one that wasn't obtained.", "points": ["-1.62 | -4.23 | 2.616 | –", "-1.22 | -3.17 | 1.416 | –", "-0.82 | -2.14 | 0.616 | –", "-0.42 | -1.09 | 0.152 | (1.568)", "0.00 | 0.00 | 0.000 | 0.806", "0.25 | 0.65 | 0.051 | 0.450", "0.50 | 1.30 | 0.199 | 0.197", "0.75 | 1.95 | 0.436 | 0.049", "1.00 | 2.61 | 0.754 | 0.000", "1.42 | 3.70 | (1.086) | 0.136", "1.89 | 4.92 | – | 0.594", "2.37 | 6.19 | – | 1.393", "2.89 | 7.53 | – | 2.590"]}, "host_crystal": {"primitive_cell_Å": ["3.9352 0.0000 0.0000", "-1.9676 3.4080 0.0000", "0.0000 0.0000 6.1270"], "supercell_matrix": [[2, 4, 0], [2, -2, 0], [-1, -2, -2]], "nearest_image_Å": 13.6, "means_over_directions_in_r²SCAN": {"optical_permittivity": 4.45, "static_permittivity": 26.2, "mean_longitudinal_optical_phonon_meV": 64}, "masses_of_one_band_and_valley_in_HSE06": {"electron": {"density_of_states": 1.0, "harmonic_mean": 1.0}, "hole": {"density_of_states": 2.3, "harmonic_mean": 1.9}}}, "run_times": ["HSE06 relaxation and search for lower electronic states in our DFT code, 3 runs (120 atoms): 43 to 59 s each on one H100.", "HSE06 in our DFT code: both charges' relaxations, the points of both curves, and the searches for lower electronic states (120 atoms): 326 s on one H100.", "HSE06 relaxation of the perfect supercell, and band edges in the primitive cell, in our DFT code (120 atoms): 19 s on one H200.", "HSE06 electron–phonon couplings with the band edges in our DFT code (120 atoms): 133 s on one H100.", "DD-r²SCAN in our DFT code: both charges' relaxations, the points of both curves, and the searches for lower electronic states (120 atoms): 440 s on one H100.", "DD-r²SCAN relaxation of the perfect supercell, and band edges in the primitive cell, in our DFT code (120 atoms): 19 s on one H200.", "HISS in our DFT code: both charges' relaxations, the points of both curves, and the searches for lower electronic states (120 atoms): 466 s on one H100.", "HISS relaxation of the perfect supercell, and band edges in the primitive cell, in our DFT code (120 atoms): 31 s on one H200.", "r²SCAN in our DFT code: both charges' relaxations, the points of both curves, and the searches for lower electronic states (120 atoms): 1,796 s on 32 vCPUs (Intel Xeon).", "r²SCAN relaxation of the perfect supercell, and band edges in the primitive cell, in our DFT code (120 atoms): 18 s on 32 vCPUs (AMD EPYC)."]}